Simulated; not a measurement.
{"formula": "Na4Au2SbP", "space_group": "Amm2", "property": "spin–orbit splittings at the band edges", "method": {"name": "r²SCAN with spin–orbit coupling", "program": "dft", "known_error": "In our tests on 11 semiconductors with no atom heavier than tellurium, r²SCAN's split-off energies were typically 5% under the measured ones (in Carrier and Wei, arXiv:cond-mat/0403409), while its gaps are usually too narrow, and its spin splittings have had only one test against measurement (Sakano et al., arXiv:1205.3005)."}, "notes": ["The bands, and so the gap, were made self-consistent with spin–orbit coupling, with no atom moved.", "Coordinates of k are in the reciprocal axes of the conventional cell.", "The remaining notes are on the crystal's structure and ground state.", "With spin–orbit coupling a gap in r²SCAN is usually too narrow, so it needn't be nearer the real one than the gap without."], "caution": "The crystal's structure or ground state is in some doubt; see the notes after the results.", "values": {"r²SCAN_gap_without_the_coupling_eV": 0.53, "r²SCAN_gap_with_the_coupling_eV": 0.4, "valence_top_at": "zone-boundary point k = (0, 1, 0)", "conduction_bottom_at": "near k = (0, 0.03, 0.01)", "valence_spin_splitting_meV": 0, "valence_spin_splitting_coefficient_α_eV_Å": 0.06, "conduction_spin_splitting_meV": 14, "conduction_spin_splitting_coefficient_α_eV_Å": 0.52}, "structure": {"cell": {"a": 5.776, "b": 8.979, "c": 7.274}, "sites": [["Na", "4d", 0, 0.1743, 0], ["Na", "4e", 0.5, 0.1835, 0.303], ["Au", "4c", 0.2511, 0, 0.6828], ["Sb", "2a", 0, 0, 0.3717], ["P", "2b", 0.5, 0, 0.9456]], "relaxed_in": "r²SCAN", "starting_structure": "a calculated one from the Open Quantum Materials Database"}, "ground_state": {"method": "r²SCAN", "program": "dft", "energy_above_hull_meV_per_atom": 10, "magnetic_order": "none"}, "notes_on_the_results": {"notes": ["Without the coupling, neither edge is a threefold level that lies clear of the other bands, so no split-off energy is given.", "Spins at the valence edge: the band's two branches lie within 1 meV of each other. Near the zone-boundary point k = (0, 1, 0) they part by 2αk, with a linear coefficient α of 0.06 eV Å along [0 1 0], under 0.05 along [1 0 0], and next to nothing at right angles to both. The spins circle round the point at right angles to k, in Rashba's pattern. Their component along any one axis makes up at most 69% of their squared length, with each direction of k weighted by its splitting squared. Rashba's pattern makes up 96% of the spins' squared length, with the same weights.", "Spins at the conduction edge: the band's two branches lie 14 meV apart. The edge lies 0.024 Å⁻¹ from Γ, where time reversal makes them meet, and 2.7 meV lower than the band there. Near Γ they part by 2αk, with a linear coefficient α of 0.52 eV Å along [1 0 0], 0.31 along [0 1 0], and next to nothing at right angles to both. The edge's offset is partly in a direction with less splitting, and parts the levels only as 0.013 Å⁻¹ would at the largest α. The spins circle round the point at right angles to k, in Rashba's pattern. Their component along any one axis makes up at most 69% of their squared length, with each direction of k weighted by its splitting squared. Rashba's pattern makes up 96% of the spins' squared length, with the same weights.", "The remaining notes are on the crystal's structure and ground state.", "Without spin–orbit coupling, a narrow gap in r²SCAN of a compound of Sb, Te, Hg or Tl can be too wide as well as too narrow."]}, "run_times": {"this_property": ["r²SCAN+SOC single point with band energies (8 atoms, 105 k-points, with a search for the band edges over many further k-points): 13 s on 16 vCPUs (AMD EPYC)."]}}